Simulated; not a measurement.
{"material": "TiIr₃ on InGaP₂(110)", "family": "metallic compounds on III–V and II–VI semiconductors", "design": {"semiconductor": "InGaP2", "face": "(110)", "contact": "TiIr3"}, "name": "TiIr₃ on InGaP₂(110)", "semiconductor": "InGaP2", "semiconductor_face": "(110)", "contact": "TiIr3", "contact_structure": "relaxed from COD 1523588", "contact_space_group": "Pm-3m", "spin": "none, so any magnetic order is left out", "terminating_element": null, "segregated_element": null, "method": "Periodic cells of alternating semiconductor and contact, each with two interfaces and its own orientation of the contact, which takes the strain. The learned potential PET-MAD chose each cell's endings and arrangement. Our DFT code then relaxed all but the semiconductor's middle in r²SCAN (PAW, 480 eV). A barrier joins r²SCAN's Fermi level to the bulk's HSE06 band edges through the electrostatic potential in that middle, with spin–orbit coupling in the valence edge. It and the interface energy are means of the cell's two interfaces. The interface energy is against the bulk semiconductor and the strained contact, whose strain energy is the learned potential's, at the chemical potentials given, which are in the middle of any range that is left free, and against the pure element for any added atoms. That with no reservoir has each cell at the potentials that favour it least, of those that the two crystals allow with the difference between the two mixed elements held as given. A relaxation has settled once its forces are under 0.12 eV/Å and the next step promises under 0.03 eV, or once they are under 0.35 eV/Å and two steps have gained under 0.03 eV.", "check_against_measurements": {"summary": "This method failed its comparison with measurements on such contacts. Against 47 published barriers of cleanly laid contacts on III–V crystals, nearly all pure metals and two on an antimony-covered face, it was 0.30 eV off (root mean square), and 0.19 eV too low on average. The difference between two contacts on one crystal was 0.22 eV off, which is worse than the 0.17 eV of predicting none, though the difference between two semiconductors under one metal did beat that. These compounds, the ordered alloys and interface energies are unchecked. So these values are this method's, and aren't known to be a real contact's.", "properties": {}}, "notes": ["every interface is clean and at 0 K; the search lets the outer 3 to 4 Å of each crystal mix, which for a reactive metal can take up most or all of the contact, as that may be only 11 Å thick", "the search is short and can miss the lowest arrangement, and the barriers have no image lowering or band bending", "the k-mesh is shifted to leave out the zone's centre, so states at a band's very edge aren't sampled; a negative barrier means that the Fermi level lies in the band, and its size is rough", "VASP supplied the band edges' small steps from the k-mesh to the true extrema, and the spin–orbit shift", "the two mixed elements' chemical potentials differ as the energies of formation of InP and GaP do, or as nearly as the contact allows", "InGaP₂ is an ordered crystal, which stands for the alloy with equal parts"], "caution": "Some of these results are doubtful; see the notes after them.", "electron_barrier_eV": 0.64, "hole_barrier_eV": 1.1, "hse06_band_gap_eV": 1.73, "interface_energy_J_per_m2": 0.37, "interface_energy_with_no_reservoir_J_per_m2": 0.93, "values_are": "means over the cells", "cells_without_a_result": 0, "barrier_standard_error_eV": 0.08, "barrier_standard_error_is": "from the 0.14 eV by which such a contact's cells usually scatter", "chemical_potentials_against_the_elements_eV": {"In": -0.35, "Ga": -0.64, "P": -0.35, "Ti": -1.57, "Ir": -0.52}, "cells": [{"contact_face": "(100)", "contact_strains_percent": [3.9, -1.1], "area_angstrom2": 91.5, "formula": "Ga31In28Ir63P61Ti24", "electron_barrier_eV": 0.69, "hole_barrier_eV": 1.04, "interface_energy_J_per_m2": 0.49, "k_mesh": [4, 2, 1], "largest_force_eV_per_angstrom": 0.081, "relaxation_settled": true, "thickest_mixed_layer_angstrom": 0.7, "contact_atoms": 87, "contact_atoms_over_3.6_angstrom_from_the_semiconductors": 51, "structure_from_the_learned_potential": {"lattice_angstrom": [[8.004, 0.0, 0.0], [0.0, 11.427, 0.0], [1.749, -4.906, 43.52]], "species": ["Ir", "Ir", "Ir", "Ir", "Ir", "Ir", "Ir", "Ir", "Ir", "Ir", "Ir", "Ir", "Ti", "Ti", "Ti", "Ti", "Ti", "Ti", "Ir", "Ir", "Ir", "Ir", "Ir", "Ir", "P", "P", "P", "P", "Ir", "Ir", "Ga", "Ga", "Ga", "Ga", "In", "In", "In", "In", "P", "P", "P", "P", "P", "P", "P", "P", "Ga", "Ga", "Ga", "Ga", "In", "In", "In", "In", "P", "P", "P", "P", "Ga", "P", "Ga", "P", "Ga", "P", "Ga", "P", "P", "In", "P", "In", "P", "In", "P", "In", "Ga", "P", "Ga", "P", "Ga", "P", "Ga", "P", "P", "In", "P", "In", "P", "In", "P", "In", "Ga", "P", "Ga", "P", "Ga", "P", "Ga", "P", "P", "In", "P", "In", "P", "In", "P", "In", "Ga", "P", "Ga", "P", "Ga", "P", "Ga", "P", "P", "P", "P", "P", "In", "In", "In", "In", "Ga", "Ga", "P", "P", "Ga", "Ga", "P", "P", "P", "P", "In", "In", "In", "P", "P", "In", "Ir", "Ga", "Ga", "Ga", "P", "P", "P", "P", "P", "Ir", "Ir", "Ir", "Ir", "Ir", "Ir", "Ti", "Ti", "Ti", "Ti", "Ti", "Ti", "Ir", "Ir", "Ir", "Ir", "Ir", "Ir", "Ir", "Ir", "Ir", "Ir", "Ir", "Ir", "Ti", "Ti", "Ti", "Ti", "Ti", "Ti", "Ir", "Ir", "Ir", "Ir", "Ir", "Ir", "Ir", "Ir", "Ir", "Ir", "Ir", "Ir", "Ir", "Ir", "Ir", "Ir", "Ir", "Ir", "Ti", "Ti", "Ti", "Ti", "Ti", "Ti", "Ir", "Ir", "Ir", "Ir", "Ir", "Ir"], "cartesian_positions_angstrom": [[2.02, 9.838, -18.112], [6.022, 9.839, -18.112], [8.022, 7.898, -18.116], [4.02, 7.898, -18.117], [6.021, 5.973, -18.049], [2.019, 5.974, -18.049], [8.022, 0.308, -17.982], [4.02, 0.308, -17.983], [8.021, 4.077, -17.938], [4.019, 4.077, -17.939], [2.018, 2.201, -17.923], [6.02, 2.201, -17.922], [6.02, 7.96, -16.434], [2.018, 7.96, -16.434], [6.02, 11.62, -16.269], [2.018, 11.62, -16.27], [2.018, 4.192, -16.135], [6.021, 4.192, -16.135], [8.018, 9.762, -16.117], [4.016, 9.762, -16.117], [4.018, 6.041, -16.101], [8.02, 6.042, -16.101], [4.013, 2.162, -15.943], [8.016, 2.162, -15.942], [8.02, 7.962, -14.612], [4.018, 7.962, -14.612], [6.013, 2.051, -14.527], [2.011, 2.05, -14.527], [6.019, 6.812, -14.242], [2.017, 6.812, -14.242], [4.021, 11.269, -14.197], [0.02, 11.269, -14.197], [4.019, 5.205, -13.786], [0.017, 5.205, -13.786], [6.015, 8.572, -12.193], [2.013, 8.572, -12.193], [6.012, 2.676, -12.028], [2.01, 2.676, -12.028], [8.017, 10.253, -12.031], [4.015, 10.253, -12.031], [4.012, 4.199, -11.744], [8.014, 4.199, -11.744], [6.011, 7.065, -10.086], [2.009, 7.065, -10.086], [6.011, 1.236, -9.972], [2.009, 1.236, -9.972], [8.012, 11.388, -9.963], [4.01, 11.388, -9.963], [4.009, 5.761, -9.943], [8.011, 5.761, -9.943], [2.005, 8.548, -8.021], [6.007, 8.548, -8.021], [6.008, 2.863, -8.013], [2.006, 2.863, -8.013], [4.007, 4.416, -7.988], [8.009, 4.416, -7.988], [4.006, 10.087, -7.985], [8.008, 10.087, -7.985], [8.004, 0.0, -6.003], [6.003, 7.021, -6.003], [8.004, 5.714, -6.003], [6.003, 1.308, -6.003], [4.002, 0.0, -6.003], [2.001, 7.021, -6.003], [4.002, 5.714, -6.003], [2.001, 1.308, -6.003], [8.004, 10.119, -4.002], [6.003, 8.57, -4.002], [8.004, 4.406, -4.002], [6.003, 2.857, -4.002], [4.002, 10.119, -4.002], [2.001, 8.57, -4.002], [4.002, 4.406, -4.002], [2.001, 2.857, -4.002], [8.004, 0.0, -2.001], [6.003, 7.021, -2.001], [8.004, 5.714, -2.001], [6.003, 1.308, -2.001], [4.002, 0.0, -2.001], [2.001, 7.021, -2.001], [4.002, 5.714, -2.001], [2.001, 1.308, -2.001], [8.004, 10.119, 0.0], [6.003, 8.57, 0.0], [8.004, 4.406, 0.0], [6.003, 2.857, 0.0], [4.002, 10.119, 0.0], [2.001, 8.57, 0.0], [4.002, 4.406, 0.0], [2.001, 2.857, 0.0], [8.004, 0.0, 2.001], [6.003, 7.021, 2.001], [8.004, 5.714, 2.001], [6.003, 1.308, 2.001], [4.002, 0.0, 2.001], [2.001, 7.021, 2.001], [4.002, 5.714, 2.001], [2.001, 1.308, 2.001], [8.004, 10.119, 4.002], [6.003, 8.57, 4.002], [8.004, 4.406, 4.002], [6.003, 2.857, 4.002], [4.002, 10.119, 4.002], [2.001, 8.57, 4.002], [4.002, 4.406, 4.002], [2.001, 2.857, 4.002], [8.004, 0.0, 6.003], [6.003, 7.021, 6.003], [8.004, 5.714, 6.003], [6.003, 1.308, 6.003], [4.002, 0.0, 6.003], [2.001, 7.021, 6.003], [4.002, 5.714, 6.003], [2.001, 1.308, 6.003], [0.025, 4.364, 7.976], [3.981, 4.379, 7.982], [7.996, 10.142, 8.004], [3.991, 10.149, 8.021], [5.989, 8.624, 7.96], [1.993, 8.611, 7.98], [5.999, 2.835, 8.026], [2.01, 2.78, 8.054], [0.004, 5.778, 9.866], [3.938, 5.788, 9.883], [5.989, 6.995, 9.884], [1.976, 7.11, 10.008], [7.988, 11.341, 10.07], [4.05, 11.325, 10.114], [6.004, 1.253, 10.044], [2.01, 1.193, 10.087], [3.911, 4.449, 11.797], [7.928, 4.472, 11.806], [5.934, 2.928, 11.899], [1.907, 2.904, 11.914], [6.04, 8.315, 11.995], [7.926, 10.126, 12.131], [4.151, 10.027, 12.132], [2.002, 8.547, 12.151], [7.875, 0.236, 13.944], [7.836, 5.103, 14.049], [3.836, 5.044, 14.051], [5.608, 10.622, 14.082], [5.75, 7.067, 14.332], [1.737, 7.049, 14.344], [5.724, 2.79, 14.416], [1.784, 2.798, 14.442], [1.811, 10.639, 14.528], [5.828, 4.912, 15.712], [1.821, 4.911, 15.716], [5.802, 1.034, 15.888], [5.704, 8.758, 15.92], [1.766, 8.764, 15.931], [1.73, 1.056, 15.96], [7.77, 2.912, 15.995], [3.768, 2.909, 16.029], [3.761, 6.906, 16.042], [7.76, 6.939, 16.046], [3.776, 10.619, 16.122], [7.708, 10.516, 16.122], [7.784, 4.909, 17.731], [3.783, 4.901, 17.74], [5.782, 3.017, 17.763], [1.773, 6.782, 17.774], [5.764, 6.781, 17.774], [1.762, 3.039, 17.786], [3.771, 1.094, 17.834], [7.765, 1.09, 17.85], [5.749, 10.617, 17.879], [3.76, 8.713, 17.87], [1.764, 10.613, 17.892], [7.763, 8.68, 17.898], [3.767, 3.018, 19.758], [3.753, 10.621, 19.8], [3.765, 6.79, 19.763], [7.766, 3.015, 19.752], [7.77, 10.628, 19.8], [7.766, 6.777, 19.768], [5.77, 4.894, 19.699], [5.765, 1.128, 19.742], [5.762, 8.679, 19.745], [1.769, 4.906, 19.714], [1.765, 1.134, 19.741], [1.762, 8.673, 19.75], [3.772, 4.911, 21.637], [3.767, 1.092, 21.653], [3.767, 8.709, 21.667], [7.772, 4.91, 21.64], [7.771, 1.091, 21.654], [7.768, 8.71, 21.664], [5.769, 3.004, 21.663], [5.768, 10.608, 21.646], [5.768, 6.813, 21.655], [1.768, 3.004, 21.666], [1.765, 10.609, 21.65], [1.767, 6.814, 21.662], [3.764, 2.988, 23.498], [3.764, 10.593, 23.557], [3.763, 6.846, 23.536], [7.767, 2.987, 23.499], [7.763, 10.592, 23.556], [7.766, 6.847, 23.535], [5.768, 4.938, 23.559], [5.767, 1.042, 23.574], [5.765, 8.722, 23.611], [1.766, 4.937, 23.56], [1.764, 1.043, 23.576], [1.762, 8.724, 23.613]]}, "structure_relaxed_in_r2scan": {"lattice_angstrom": [[8.004, 0.0, 0.0], [0.0, 11.427, 0.0], [1.762, -4.895, 43.464]], "species": ["Ir", "Ir", "Ir", "Ir", "Ir", "Ir", "Ir", "Ir", "Ir", "Ir", "Ir", "Ir", "Ti", "Ti", "Ti", "Ti", "Ti", "Ti", "Ir", "Ir", "Ir", "Ir", "Ir", "Ir", "P", "P", "P", "P", "Ir", "Ir", "Ga", "Ga", "Ga", "Ga", "In", "In", "In", "In", "P", "P", "P", "P", "P", "P", "P", "P", "Ga", "Ga", "Ga", "Ga", "In", "In", "In", "In", "P", "P", "P", "P", "Ga", "P", "Ga", "P", "Ga", "P", "Ga", "P", "P", "In", "P", "In", "P", "In", "P", "In", "Ga", "P", "Ga", "P", "Ga", "P", "Ga", "P", "P", "In", "P", "In", "P", "In", "P", "In", "Ga", "P", "Ga", "P", "Ga", "P", "Ga", "P", "P", "In", "P", "In", "P", "In", "P", "In", "Ga", "P", "Ga", "P", "Ga", "P", "Ga", "P", "P", "P", "P", "P", "In", "In", "In", "In", "Ga", "Ga", "P", "P", "Ga", "Ga", "P", "P", "P", "P", "In", "In", "In", "P", "P", "In", "Ir", "Ga", "Ga", "Ga", "P", "P", "P", "P", "P", "Ir", "Ir", "Ir", "Ir", "Ir", "Ir", "Ti", "Ti", "Ti", "Ti", "Ti", "Ti", "Ir", "Ir", "Ir", "Ir", "Ir", "Ir", "Ir", "Ir", "Ir", "Ir", "Ir", "Ir", "Ti", "Ti", "Ti", "Ti", "Ti", "Ti", "Ir", "Ir", "Ir", "Ir", "Ir", "Ir", "Ir", "Ir", "Ir", "Ir", "Ir", "Ir", "Ir", "Ir", "Ir", "Ir", "Ir", "Ir", "Ti", "Ti", "Ti", "Ti", "Ti", "Ti", "Ir", "Ir", "Ir", "Ir", "Ir", "Ir"], "cartesian_positions_angstrom": [[2.013, 9.832, -18.052], [6.016, 9.833, -18.052], [8.016, 7.898, -18.066], [4.013, 7.897, -18.066], [6.015, 5.962, -17.998], [2.013, 5.961, -17.997], [8.016, 0.297, -17.92], [4.013, 0.296, -17.918], [8.015, 4.056, -17.935], [4.013, 4.056, -17.936], [2.013, 2.194, -17.895], [6.015, 2.195, -17.894], [6.015, 7.946, -16.403], [2.013, 7.947, -16.403], [6.014, 11.616, -16.232], [2.012, 11.616, -16.232], [2.013, 4.174, -16.156], [6.015, 4.175, -16.156], [8.016, 9.734, -16.084], [4.015, 9.734, -16.084], [4.013, 6.026, -16.103], [8.016, 6.026, -16.103], [4.015, 2.167, -15.911], [8.018, 2.168, -15.909], [8.016, 7.903, -14.614], [4.014, 7.903, -14.615], [6.015, 2.085, -14.523], [2.014, 2.084, -14.522], [6.016, 6.776, -14.202], [2.013, 6.777, -14.202], [4.01, 11.237, -14.192], [0.01, 11.238, -14.192], [4.014, 5.039, -13.904], [0.013, 5.039, -13.904], [6.011, 8.604, -12.216], [2.009, 8.604, -12.216], [6.011, 2.675, -12.026], [2.01, 2.676, -12.025], [8.012, 10.252, -12.023], [4.01, 10.252, -12.022], [4.011, 4.214, -11.783], [8.012, 4.213, -11.783], [6.009, 7.074, -10.108], [2.006, 7.074, -10.108], [6.008, 1.243, -9.964], [2.006, 1.244, -9.964], [8.009, 11.39, -9.953], [4.007, 11.39, -9.953], [4.008, 5.768, -9.979], [8.009, 5.768, -9.98], [2.004, 8.542, -8.032], [6.006, 8.543, -8.032], [6.006, 2.87, -8.017], [2.004, 2.87, -8.017], [4.005, 4.429, -8.002], [8.007, 4.429, -8.002], [4.005, 10.083, -7.977], [8.007, 10.083, -7.977], [8.004, 0.0, -6.003], [6.003, 7.021, -6.003], [8.004, 5.714, -6.003], [6.003, 1.308, -6.003], [4.002, 0.0, -6.003], [2.001, 7.021, -6.003], [4.002, 5.714, -6.003], [2.001, 1.308, -6.003], [8.004, 10.119, -4.002], [6.003, 8.57, -4.002], [8.004, 4.406, -4.002], [6.003, 2.857, -4.002], [4.002, 10.119, -4.002], [2.001, 8.57, -4.002], [4.002, 4.406, -4.002], [2.001, 2.857, -4.002], [8.004, 0.0, -2.001], [6.003, 7.021, -2.001], [8.004, 5.714, -2.001], [6.003, 1.308, -2.001], [4.002, 0.0, -2.001], [2.001, 7.021, -2.001], [4.002, 5.714, -2.001], [2.001, 1.308, -2.001], [8.004, 10.119, 0.0], [6.003, 8.57, 0.0], [8.004, 4.406, 0.0], [6.003, 2.857, 0.0], [4.002, 10.119, 0.0], [2.001, 8.57, 0.0], [4.002, 4.406, 0.0], [2.001, 2.857, 0.0], [8.004, 0.0, 2.001], [6.003, 7.021, 2.001], [8.004, 5.714, 2.001], [6.003, 1.308, 2.001], [4.002, 0.0, 2.001], [2.001, 7.021, 2.001], [4.002, 5.714, 2.001], [2.001, 1.308, 2.001], [8.004, 10.119, 4.002], [6.003, 8.57, 4.002], [8.004, 4.406, 4.002], [6.003, 2.857, 4.002], [4.002, 10.119, 4.002], [2.001, 8.57, 4.002], [4.002, 4.406, 4.002], [2.001, 2.857, 4.002], [8.004, 0.0, 6.003], [6.003, 7.021, 6.003], [8.004, 5.714, 6.003], [6.003, 1.308, 6.003], [4.002, 0.0, 6.003], [2.001, 7.021, 6.003], [4.002, 5.714, 6.003], [2.001, 1.308, 6.003], [0.013, 4.367, 7.979], [3.976, 4.38, 7.984], [7.988, 10.132, 7.995], [3.984, 10.144, 8.016], [5.98, 8.614, 7.972], [1.988, 8.604, 7.989], [5.991, 2.832, 8.04], [2.002, 2.784, 8.063], [-0.002, 5.779, 9.883], [3.931, 5.783, 9.899], [5.978, 6.999, 9.907], [1.967, 7.112, 10.022], [7.981, 11.326, 10.066], [4.036, 11.311, 10.12], [5.993, 1.242, 10.051], [1.999, 1.187, 10.084], [3.877, 4.433, 11.805], [7.907, 4.457, 11.807], [5.908, 2.92, 11.905], [1.874, 2.874, 11.931], [6.007, 8.338, 12.009], [7.914, 10.113, 12.123], [4.113, 10.059, 12.172], [1.991, 8.552, 12.159], [7.883, 0.227, 13.906], [7.84, 5.162, 14.03], [3.828, 5.116, 14.039], [5.62, 10.627, 14.126], [5.778, 7.077, 14.318], [1.757, 7.051, 14.34], [5.749, 2.8, 14.423], [1.824, 2.81, 14.463], [1.781, 10.648, 14.577], [5.826, 4.904, 15.69], [1.804, 4.91, 15.715], [5.82, 1.067, 15.9], [5.744, 8.735, 15.925], [1.772, 8.758, 15.936], [1.742, 1.06, 15.958], [7.792, 2.947, 16.018], [3.786, 2.948, 16.052], [3.78, 6.884, 16.065], [7.773, 6.912, 16.068], [3.813, 10.623, 16.15], [7.702, 10.541, 16.128], [7.787, 4.916, 17.751], [3.787, 4.904, 17.758], [5.799, 3.024, 17.774], [1.788, 6.782, 17.771], [5.777, 6.773, 17.778], [1.774, 3.037, 17.786], [3.783, 1.108, 17.808], [7.775, 1.098, 17.834], [5.763, 10.618, 17.859], [3.776, 8.71, 17.829], [1.771, 10.618, 17.886], [7.772, 8.692, 17.861], [3.78, 3.013, 19.771], [3.771, 10.617, 19.786], [3.78, 6.799, 19.771], [7.775, 3.013, 19.768], [7.778, 10.623, 19.79], [7.771, 6.791, 19.77], [5.778, 4.901, 19.708], [5.777, 1.118, 19.747], [5.775, 8.688, 19.754], [1.778, 4.912, 19.718], [1.774, 1.134, 19.742], [1.772, 8.68, 19.748], [3.777, 4.916, 21.635], [3.773, 1.087, 21.641], [3.773, 8.708, 21.651], [7.778, 4.916, 21.635], [7.779, 1.09, 21.643], [7.778, 8.708, 21.652], [5.776, 3.003, 21.664], [5.775, 10.614, 21.633], [5.774, 6.813, 21.648], [1.777, 3.005, 21.665], [1.773, 10.612, 21.63], [1.774, 6.812, 21.651], [3.776, 2.998, 23.495], [3.774, 10.6, 23.528], [3.775, 6.836, 23.525], [7.777, 2.999, 23.496], [7.778, 10.599, 23.526], [7.778, 6.836, 23.523], [5.778, 4.936, 23.534], [5.775, 1.048, 23.552], [5.776, 8.712, 23.582], [1.775, 4.935, 23.534], [1.773, 1.051, 23.552], [1.772, 8.716, 23.584]]}}, {"contact_face": "(110)", "contact_strains_percent": [4.9, 3.9], "area_angstrom2": 45.7, "formula": "Ga12In10Ir32P26Ti12", "electron_barrier_eV": 0.58, "hole_barrier_eV": 1.15, "interface_energy_J_per_m2": 0.08, "k_mesh": [4, 4, 1], "largest_force_eV_per_angstrom": 0.071, "relaxation_settled": true, "thickest_mixed_layer_angstrom": 0.0, "contact_atoms": 44, "contact_atoms_over_3.6_angstrom_from_the_semiconductors": 28, "structure_from_the_learned_potential": {"lattice_angstrom": [[4.002, 5.714, 0.0], [-4.002, 5.714, 0.0], [-0.014, -2.865, 38.03]], "species": ["Ti", "Ti", "Ir", "Ir", "Ir", "Ir", "Ir", "Ir", "Ti", "Ti", "Ir", "Ir", "P", "P", "P", "P", "Ga", "Ga", "In", "In", "P", "P", "Ga", "P", "Ga", "P", "P", "In", "P", "In", "Ga", "P", "Ga", "P", "P", "In", "P", "In", "Ga", "P", "Ga", "P", "P", "In", "P", "In", "Ga", "P", "Ga", "P", "P", "P", "In", "In", "Ga", "Ga", "P", "P", "P", "P", "Ir", "Ir", "Ti", "Ti", "Ir", "Ir", "Ir", "Ir", "Ir", "Ir", "Ti", "Ti", "Ir", "Ir", "Ir", "Ir", "Ti", "Ti", "Ir", "Ir", "Ir", "Ir", "Ir", "Ir", "Ti", "Ti", "Ir", "Ir", "Ir", "Ir", "Ir", "Ir"], "cartesian_positions_angstrom": [[-1.988, 8.475, -15.041], [2.014, 8.475, -15.041], [-1.985, 5.634, -15.011], [2.018, 5.634, -15.012], [0.016, 4.306, -13.654], [0.016, 10.02, -13.654], [0.014, 1.369, -13.613], [0.014, 7.082, -13.613], [2.018, 5.747, -12.513], [-1.984, 5.747, -12.513], [2.013, 8.52, -12.158], [-1.989, 8.52, -12.158], [0.011, 3.827, -11.43], [0.011, 9.54, -11.43], [-1.994, 7.074, -10.236], [2.008, 7.074, -10.236], [0.007, 5.708, -9.928], [0.007, 11.421, -9.928], [-1.995, 8.538, -8.05], [2.007, 8.538, -8.05], [0.006, 10.113, -7.964], [0.006, 4.399, -7.964], [4.002, 5.714, -6.003], [-2.001, 7.021, -6.003], [0.0, 5.714, -6.003], [2.001, 7.021, -6.003], [0.0, 10.119, -4.002], [2.001, 2.857, -4.002], [0.0, 4.406, -4.002], [-2.001, 2.857, -4.002], [4.002, 5.714, -2.001], [-2.001, 7.021, -2.001], [0.0, 5.714, -2.001], [2.001, 7.021, -2.001], [0.0, 10.119, 0.0], [2.001, 2.857, 0.0], [0.0, 4.406, 0.0], [-2.001, 2.857, 0.0], [4.002, 5.714, 2.001], [-2.001, 7.021, 2.001], [0.0, 5.714, 2.001], [2.001, 7.021, 2.001], [0.0, 10.119, 4.002], [2.001, 2.857, 4.002], [0.0, 4.406, 4.002], [-2.001, 2.857, 4.002], [4.002, 5.714, 6.003], [-2.001, 7.021, 6.003], [0.0, 5.714, 6.003], [2.001, 7.021, 6.003], [-0.002, 4.395, 7.958], [-0.002, 10.109, 7.958], [-2.004, 8.536, 8.049], [1.998, 8.536, 8.049], [-0.007, 11.416, 9.925], [-0.007, 5.702, 9.925], [-2.009, 7.068, 10.232], [1.993, 7.068, 10.232], [-0.004, 3.826, 11.428], [-0.004, 9.539, 11.428], [1.997, 8.516, 12.152], [-2.005, 8.517, 12.152], [2.01, 5.74, 12.502], [-1.993, 5.741, 12.502], [0.001, 1.359, 13.606], [0.001, 7.072, 13.606], [0.004, 4.299, 13.651], [0.004, 10.013, 13.651], [2.004, 5.626, 15.007], [-1.998, 5.626, 15.007], [-2.0, 8.467, 15.031], [2.002, 8.467, 15.032], [0.002, 9.879, 16.342], [0.002, 4.165, 16.342], [0.002, 7.082, 16.305], [0.002, 1.368, 16.305], [-2.003, 5.622, 17.703], [1.999, 5.622, 17.703], [-1.997, 8.487, 17.676], [2.005, 8.487, 17.676], [0.002, 7.034, 18.99], [0.001, 1.32, 18.99], [0.002, 4.187, 19.034], [0.002, 9.901, 19.034], [1.998, 8.479, 20.317], [-2.004, 8.479, 20.317], [-1.998, 5.63, 20.35], [2.005, 5.63, 20.35], [0.001, 4.218, 21.72], [0.001, 9.932, 21.72], [0.001, 1.317, 21.682], [0.001, 7.03, 21.682]]}, "structure_relaxed_in_r2scan": {"lattice_angstrom": [[4.002, 5.714, 0.0], [-4.002, 5.714, 0.0], [-0.011, -2.848, 37.972]], "species": ["Ti", "Ti", "Ir", "Ir", "Ir", "Ir", "Ir", "Ir", "Ti", "Ti", "Ir", "Ir", "P", "P", "P", "P", "Ga", "Ga", "In", "In", "P", "P", "Ga", "P", "Ga", "P", "P", "In", "P", "In", "Ga", "P", "Ga", "P", "P", "In", "P", "In", "Ga", "P", "Ga", "P", "P", "In", "P", "In", "Ga", "P", "Ga", "P", "P", "P", "In", "In", "Ga", "Ga", "P", "P", "P", "P", "Ir", "Ir", "Ti", "Ti", "Ir", "Ir", "Ir", "Ir", "Ir", "Ir", "Ti", "Ti", "Ir", "Ir", "Ir", "Ir", "Ti", "Ti", "Ir", "Ir", "Ir", "Ir", "Ir", "Ir", "Ti", "Ti", "Ir", "Ir", "Ir", "Ir", "Ir", "Ir"], "cartesian_positions_angstrom": [[-1.99, 8.455, -15.02], [2.012, 8.455, -15.02], [-1.99, 5.628, -14.979], [2.012, 5.628, -14.979], [0.011, 4.318, -13.616], [0.011, 10.032, -13.616], [0.011, 1.36, -13.587], [0.011, 7.074, -13.587], [2.013, 5.684, -12.471], [-1.989, 5.684, -12.471], [2.011, 8.502, -12.169], [-1.991, 8.502, -12.169], [0.01, 3.821, -11.426], [0.01, 9.535, -11.426], [-1.993, 7.086, -10.217], [2.009, 7.086, -10.217], [0.008, 5.715, -9.942], [0.008, 11.429, -9.942], [-1.997, 8.547, -8.062], [2.005, 8.547, -8.062], [0.004, 10.124, -7.962], [0.004, 4.411, -7.962], [4.002, 5.714, -6.003], [-2.001, 7.021, -6.003], [0.0, 5.714, -6.003], [2.001, 7.021, -6.003], [0.0, 10.119, -4.002], [2.001, 2.857, -4.002], [0.0, 4.406, -4.002], [-2.001, 2.857, -4.002], [4.002, 5.714, -2.001], [-2.001, 7.021, -2.001], [0.0, 5.714, -2.001], [2.001, 7.021, -2.001], [0.0, 10.119, 0.0], [2.001, 2.857, 0.0], [0.0, 4.406, 0.0], [-2.001, 2.857, 0.0], [4.002, 5.714, 2.001], [-2.001, 7.021, 2.001], [0.0, 5.714, 2.001], [2.001, 7.021, 2.001], [0.0, 10.119, 4.002], [2.001, 2.857, 4.002], [0.0, 4.406, 4.002], [-2.001, 2.857, 4.002], [4.002, 5.714, 6.003], [-2.001, 7.021, 6.003], [0.0, 5.714, 6.003], [2.001, 7.021, 6.003], [-0.001, 4.412, 7.966], [-0.001, 10.126, 7.966], [-2.002, 8.545, 8.067], [2.0, 8.545, 8.067], [-0.002, 11.428, 9.952], [-0.002, 5.714, 9.952], [-2.003, 7.088, 10.229], [1.999, 7.088, 10.229], [-0.002, 3.824, 11.442], [-0.002, 9.538, 11.442], [2.0, 8.504, 12.183], [-2.002, 8.504, 12.183], [2.001, 5.689, 12.488], [-2.001, 5.689, 12.488], [0.0, 1.363, 13.605], [0.0, 7.077, 13.605], [-0.0, 4.322, 13.632], [-0.0, 10.036, 13.632], [2.001, 5.633, 14.996], [-2.001, 5.633, 14.996], [-2.001, 8.46, 15.037], [2.001, 8.46, 15.037], [0.0, 9.862, 16.331], [0.0, 4.149, 16.331], [0.0, 7.064, 16.297], [0.0, 1.35, 16.297], [-2.001, 5.612, 17.702], [2.001, 5.612, 17.702], [-2.001, 8.482, 17.644], [2.001, 8.482, 17.644], [0.001, 7.046, 18.984], [0.001, 1.332, 18.984], [0.001, 4.189, 19.006], [0.001, 9.902, 19.006], [2.001, 8.469, 20.292], [-2.001, 8.469, 20.292], [-2.001, 5.626, 20.348], [2.001, 5.627, 20.348], [0.0, 4.208, 21.693], [0.0, 9.921, 21.693], [0.0, 1.293, 21.659], [0.0, 7.007, 21.659]]}}, {"contact_face": "(100)", "contact_strains_percent": [4.9, -2.0], "area_angstrom2": 91.5, "formula": "Ga32In28Ir60P62Ti24", "electron_barrier_eV": 0.64, "hole_barrier_eV": 1.09, "interface_energy_J_per_m2": 0.53, "k_mesh": [6, 2, 1], "largest_force_eV_per_angstrom": 0.025, "relaxation_settled": true, "thickest_mixed_layer_angstrom": 0.0, "contact_atoms": 84, "contact_atoms_over_3.6_angstrom_from_the_semiconductors": 50, "structure_from_the_learned_potential": {"lattice_angstrom": [[0.0, 5.714, 0.0], [-16.008, 0.0, 0.0], [-6.696, -0.007, 43.292]], "species": ["Ir", "Ir", "Ir", "Ir", "Ir", "Ir", "Ir", "Ir", "Ir", "Ir", "Ir", "Ir", "Ti", "Ti", "Ti", "Ti", "Ti", "Ti", "Ir", "Ir", "Ir", "Ir", "Ir", "Ir", "P", "P", "P", "P", "P", "Ga", "Ga", "Ga", "Ga", "In", "In", "In", "In", "P", "P", "P", "P", "P", "P", "P", "P", "Ga", "Ga", "Ga", "Ga", "In", "In", "In", "In", "P", "P", "P", "P", "Ga", "P", "Ga", "P", "Ga", "P", "Ga", "P", "P", "In", "P", "In", "P", "In", "P", "In", "Ga", "P", "Ga", "P", "Ga", "P", "Ga", "P", "P", "In", "P", "In", "P", "In", "P", "In", "Ga", "P", "Ga", "P", "Ga", "P", "Ga", "P", "P", "In", "P", "In", "P", "In", "P", "In", "Ga", "P", "Ga", "P", "Ga", "P", "Ga", "P", "P", "P", "P", "P", "In", "In", "In", "In", "Ga", "Ga", "Ga", "Ga", "P", "P", "P", "P", "P", "P", "P", "P", "In", "In", "In", "In", "Ga", "Ga", "Ga", "Ga", "P", "P", "P", "P", "P", "Ir", "Ir", "Ir", "Ir", "Ir", "Ir", "Ti", "Ti", "Ti", "Ti", "Ti", "Ti", "Ir", "Ir", "Ir", "Ir", "Ir", "Ir", "Ir", "Ir", "Ir", "Ir", "Ir", "Ir", "Ti", "Ti", "Ti", "Ti", "Ti", "Ti", "Ir", "Ir", "Ir", "Ir", "Ir", "Ir", "Ir", "Ir", "Ir", "Ir", "Ir", "Ir", "Ir", "Ir", "Ir", "Ir", "Ir", "Ir", "Ti", "Ti", "Ti", "Ti", "Ti", "Ti", "Ir", "Ir", "Ir", "Ir", "Ir", "Ir"], "cartesian_positions_angstrom": [[-3.481, 4.906, -17.844], [-6.148, 2.048, -17.842], [-14.167, 2.064, -17.823], [-3.486, 2.091, -17.838], [-11.488, 2.005, -17.816], [-8.817, 1.999, -17.808], [-6.144, 4.865, -17.808], [-0.813, 2.108, -17.805], [-11.48, 4.866, -17.79], [-14.179, 4.887, -17.79], [-0.817, 4.948, -17.777], [-8.818, 4.876, -17.758], [-12.886, 0.529, -16.134], [-2.238, 0.667, -16.106], [-4.777, 3.491, -16.095], [-7.408, 0.596, -16.092], [-10.144, 3.425, -16.084], [-15.463, 3.512, -16.042], [-4.822, 0.602, -15.901], [-12.788, 3.412, -15.851], [-7.487, 3.372, -15.838], [-2.124, 3.558, -15.828], [-15.531, 0.758, -15.805], [-10.184, 0.621, -15.794], [-5.906, 2.066, -14.463], [-14.078, 1.984, -14.398], [-8.773, 1.934, -14.362], [-1.169, 1.996, -14.352], [-11.631, 1.893, -14.317], [-3.585, 5.05, -14.147], [-11.628, 4.879, -14.144], [-8.609, 4.915, -14.146], [-0.774, 5.094, -14.119], [-6.01, 2.874, -12.058], [-9.974, 2.704, -12.036], [-14.043, 2.954, -12.017], [-1.86, 2.725, -11.926], [-3.897, 4.291, -11.951], [-0.053, 4.496, -11.939], [-8.047, 4.403, -11.917], [-11.94, 4.371, -11.886], [-5.989, 1.279, -10.078], [-14.014, 1.332, -10.054], [-9.997, 1.267, -9.983], [-2.006, 1.252, -9.936], [-3.995, 5.667, -10.006], [-12.009, 5.738, -9.964], [-8.001, 5.709, -9.958], [0.004, 5.74, -9.937], [-5.992, 2.816, -8.035], [-13.996, 2.844, -8.008], [-10.001, 2.873, -8.004], [-2.008, 2.879, -7.983], [-4.019, 4.4, -7.999], [-12.012, 4.41, -7.996], [-7.981, 4.39, -7.991], [-15.99, 4.395, -7.99], [-12.006, 0.0, -6.003], [-14.007, 1.308, -6.003], [-8.004, 0.0, -6.003], [-10.005, 1.308, -6.003], [-4.002, 0.0, -6.003], [-6.003, 1.308, -6.003], [0.0, 0.0, -6.003], [-2.001, 1.308, -6.003], [-12.006, 4.406, -4.002], [-14.007, 2.857, -4.002], [-8.004, 4.406, -4.002], [-10.005, 2.857, -4.002], [-4.002, 4.406, -4.002], [-6.003, 2.857, -4.002], [0.0, 4.406, -4.002], [-2.001, 2.857, -4.002], [-12.006, 0.0, -2.001], [-14.007, 1.308, -2.001], [-8.004, 0.0, -2.001], [-10.005, 1.308, -2.001], [-4.002, 0.0, -2.001], [-6.003, 1.308, -2.001], [0.0, 0.0, -2.001], [-2.001, 1.308, -2.001], [-12.006, 4.406, 0.0], [-14.007, 2.857, 0.0], [-8.004, 4.406, 0.0], [-10.005, 2.857, 0.0], [-4.002, 4.406, 0.0], [-6.003, 2.857, 0.0], [0.0, 4.406, 0.0], [-2.001, 2.857, 0.0], [-12.006, 0.0, 2.001], [-14.007, 1.308, 2.001], [-8.004, 0.0, 2.001], [-10.005, 1.308, 2.001], [-4.002, 0.0, 2.001], [-6.003, 1.308, 2.001], [0.0, 0.0, 2.001], [-2.001, 1.308, 2.001], [-12.006, 4.406, 4.002], [-14.007, 2.857, 4.002], [-8.004, 4.406, 4.002], [-10.005, 2.857, 4.002], [-4.002, 4.406, 4.002], [-6.003, 2.857, 4.002], [0.0, 4.406, 4.002], [-2.001, 2.857, 4.002], [-12.006, 0.0, 6.003], [-14.007, 1.308, 6.003], [-8.004, 0.0, 6.003], [-10.005, 1.308, 6.003], [-4.002, 0.0, 6.003], [-6.003, 1.308, 6.003], [0.0, 0.0, 6.003], [-2.001, 1.308, 6.003], [-11.996, 4.393, 7.988], [-3.986, 4.388, 7.989], [-8.019, 4.408, 7.994], [-0.024, 4.399, 7.998], [-14.022, 2.878, 7.984], [-6.007, 2.873, 8.004], [-10.002, 2.841, 8.009], [-1.997, 2.813, 8.036], [-12.017, 5.736, 9.936], [-4.012, 5.705, 9.957], [-8.021, 5.731, 9.962], [-0.005, 5.661, 10.007], [-14.026, 1.248, 9.934], [-6.01, 1.26, 9.976], [-10.025, 1.325, 10.053], [-2.0, 1.273, 10.076], [-7.954, 4.356, 11.88], [-4.063, 4.392, 11.912], [-12.076, 4.488, 11.936], [-15.919, 4.276, 11.946], [-13.88, 2.715, 11.927], [-10.06, 2.945, 12.015], [-5.988, 2.692, 12.03], [-2.025, 2.864, 12.058], [-12.802, 5.087, 14.116], [-7.649, 4.865, 14.138], [-4.628, 4.899, 14.142], [-15.619, 5.031, 14.145], [-7.658, 1.877, 14.315], [-13.192, 1.99, 14.355], [-4.792, 1.916, 14.358], [-10.09, 1.97, 14.395], [-1.918, 2.059, 14.462], [-6.205, 0.604, 15.794], [-11.548, 0.748, 15.805], [-14.156, 3.551, 15.829], [-3.506, 3.357, 15.837], [-8.809, 3.406, 15.852], [-0.844, 0.588, 15.901], [-11.484, 3.504, 16.038], [-6.164, 3.411, 16.077], [-3.428, 0.584, 16.085], [-0.799, 3.481, 16.098], [-14.268, 0.66, 16.102], [-8.907, 0.516, 16.135], [-4.84, 4.861, 17.754], [-12.847, 4.94, 17.776], [-10.201, 4.876, 17.79], [-7.5, 4.856, 17.789], [-12.842, 2.1, 17.8], [-2.169, 4.851, 17.811], [-4.838, 1.985, 17.807], [-7.508, 1.996, 17.816], [-15.518, 2.076, 17.84], [-10.189, 2.059, 17.825], [-2.173, 2.032, 17.846], [-15.513, 4.896, 17.845], [-14.176, 0.609, 19.766], [-11.526, 3.468, 19.78], [-3.512, 0.592, 19.773], [-0.846, 3.472, 19.797], [-8.842, 0.61, 19.762], [-6.175, 3.452, 19.767], [-14.172, 3.474, 19.733], [-11.519, 0.614, 19.715], [-3.525, 3.456, 19.727], [-0.843, 0.602, 19.736], [-8.843, 3.464, 19.713], [-6.167, 0.579, 19.715], [-12.849, 2.037, 21.648], [-10.176, 4.907, 21.627], [-2.179, 2.028, 21.657], [-15.515, 4.893, 21.652], [-7.509, 2.029, 21.631], [-4.845, 4.889, 21.656], [-15.513, 2.029, 21.644], [-12.848, 4.904, 21.652], [-4.842, 2.026, 21.648], [-2.178, 4.886, 21.65], [-10.174, 2.04, 21.645], [-7.509, 4.895, 21.635], [-14.184, 0.601, 23.52], [-11.515, 3.48, 23.488], [-3.511, 0.607, 23.52], [-0.844, 3.452, 23.518], [-8.838, 0.61, 23.515], [-6.192, 3.465, 23.506], [-14.197, 3.462, 23.572], [-11.51, 0.612, 23.562], [-3.513, 3.459, 23.581], [-0.838, 0.581, 23.579], [-8.835, 3.477, 23.555], [-6.184, 0.606, 23.577]]}, "structure_relaxed_in_r2scan": {"lattice_angstrom": [[0.0, 5.714, 0.0], [-16.008, 0.0, 0.0], [-6.689, -0.011, 43.222]], "species": ["Ir", "Ir", "Ir", "Ir", "Ir", "Ir", "Ir", "Ir", "Ir", "Ir", "Ir", "Ir", "Ti", "Ti", "Ti", "Ti", "Ti", "Ti", "Ir", "Ir", "Ir", "Ir", "Ir", "Ir", "P", "P", "P", "P", "P", "Ga", "Ga", "Ga", "Ga", "In", "In", "In", "In", "P", "P", "P", "P", "P", "P", "P", "P", "Ga", "Ga", "Ga", "Ga", "In", "In", "In", "In", "P", "P", "P", "P", "Ga", "P", "Ga", "P", "Ga", "P", "Ga", "P", "P", "In", "P", "In", "P", "In", "P", "In", "Ga", "P", "Ga", "P", "Ga", "P", "Ga", "P", "P", "In", "P", "In", "P", "In", "P", "In", "Ga", "P", "Ga", "P", "Ga", "P", "Ga", "P", "P", "In", "P", "In", "P", "In", "P", "In", "Ga", "P", "Ga", "P", "Ga", "P", "Ga", "P", "P", "P", "P", "P", "In", "In", "In", "In", "Ga", "Ga", "Ga", "Ga", "P", "P", "P", "P", "P", "P", "P", "P", "In", "In", "In", "In", "Ga", "Ga", "Ga", "Ga", "P", "P", "P", "P", "P", "Ir", "Ir", "Ir", "Ir", "Ir", "Ir", "Ti", "Ti", "Ti", "Ti", "Ti", "Ti", "Ir", "Ir", "Ir", "Ir", "Ir", "Ir", "Ir", "Ir", "Ir", "Ir", "Ir", "Ir", "Ti", "Ti", "Ti", "Ti", "Ti", "Ti", "Ir", "Ir", "Ir", "Ir", "Ir", "Ir", "Ir", "Ir", "Ir", "Ir", "Ir", "Ir", "Ir", "Ir", "Ir", "Ir", "Ir", "Ir", "Ti", "Ti", "Ti", "Ti", "Ti", "Ti", "Ir", "Ir", "Ir", "Ir", "Ir", "Ir"], "cartesian_positions_angstrom": [[-3.476, 4.918, -17.792], [-6.155, 2.061, -17.814], [-14.161, 2.096, -17.786], [-3.481, 2.106, -17.793], [-11.476, 2.036, -17.797], [-8.82, 2.037, -17.795], [-6.138, 4.863, -17.758], [-0.789, 2.132, -17.797], [-11.467, 4.88, -17.747], [-14.172, 4.901, -17.729], [-0.801, 4.946, -17.743], [-8.827, 4.868, -17.742], [-12.866, 0.542, -16.138], [-2.218, 0.674, -16.129], [-4.779, 3.513, -16.085], [-7.434, 0.551, -16.137], [-10.13, 3.466, -16.072], [-15.469, 3.554, -16.041], [-4.827, 0.642, -15.898], [-12.784, 3.423, -15.829], [-7.475, 3.38, -15.816], [-2.124, 3.542, -15.816], [-15.509, 0.781, -15.794], [-10.162, 0.684, -15.797], [-5.972, 2.004, -14.453], [-14.064, 1.994, -14.386], [-8.662, 1.863, -14.326], [-1.187, 2.005, -14.335], [-11.639, 1.862, -14.299], [-3.544, 5.092, -14.152], [-11.612, 4.89, -14.121], [-8.574, 4.912, -14.114], [-0.79, 5.128, -14.109], [-6.017, 2.851, -12.055], [-9.996, 2.714, -12.047], [-14.052, 2.941, -12.009], [-1.872, 2.768, -11.915], [-3.923, 4.289, -11.965], [-0.042, 4.502, -11.94], [-8.053, 4.37, -11.885], [-11.957, 4.358, -11.865], [-5.999, 1.271, -10.065], [-14.018, 1.331, -10.037], [-10.009, 1.267, -9.994], [-2.02, 1.248, -9.954], [-4.01, 5.654, -10.014], [-12.017, 5.734, -9.965], [-8.014, 5.704, -9.96], [-0.002, 5.742, -9.941], [-5.999, 2.817, -8.039], [-14.002, 2.85, -8.009], [-10.008, 2.868, -8.02], [-2.013, 2.868, -7.999], [-4.02, 4.395, -7.994], [-12.016, 4.41, -7.988], [-7.99, 4.388, -7.984], [-16.002, 4.395, -7.987], [-12.006, 0.0, -6.003], [-14.007, 1.308, -6.003], [-8.004, 0.0, -6.003], [-10.005, 1.308, -6.003], [-4.002, 0.0, -6.003], [-6.003, 1.308, -6.003], [0.0, 0.0, -6.003], [-2.001, 1.308, -6.003], [-12.006, 4.406, -4.002], [-14.007, 2.857, -4.002], [-8.004, 4.406, -4.002], [-10.005, 2.857, -4.002], [-4.002, 4.406, -4.002], [-6.003, 2.857, -4.002], [0.0, 4.406, -4.002], [-2.001, 2.857, -4.002], [-12.006, 0.0, -2.001], [-14.007, 1.308, -2.001], [-8.004, 0.0, -2.001], [-10.005, 1.308, -2.001], [-4.002, 0.0, -2.001], [-6.003, 1.308, -2.001], [0.0, 0.0, -2.001], [-2.001, 1.308, -2.001], [-12.006, 4.406, 0.0], [-14.007, 2.857, 0.0], [-8.004, 4.406, 0.0], [-10.005, 2.857, 0.0], [-4.002, 4.406, 0.0], [-6.003, 2.857, 0.0], [0.0, 4.406, 0.0], [-2.001, 2.857, 0.0], [-12.006, 0.0, 2.001], [-14.007, 1.308, 2.001], [-8.004, 0.0, 2.001], [-10.005, 1.308, 2.001], [-4.002, 0.0, 2.001], [-6.003, 1.308, 2.001], [0.0, 0.0, 2.001], [-2.001, 1.308, 2.001], [-12.006, 4.406, 4.002], [-14.007, 2.857, 4.002], [-8.004, 4.406, 4.002], [-10.005, 2.857, 4.002], [-4.002, 4.406, 4.002], [-6.003, 2.857, 4.002], [0.0, 4.406, 4.002], [-2.001, 2.857, 4.002], [-12.006, 0.0, 6.003], [-14.007, 1.308, 6.003], [-8.004, 0.0, 6.003], [-10.005, 1.308, 6.003], [-4.002, 0.0, 6.003], [-6.003, 1.308, 6.003], [0.0, 0.0, 6.003], [-2.001, 1.308, 6.003], [-12.005, 4.394, 7.987], [-3.992, 4.386, 7.984], [-8.018, 4.409, 7.989], [-0.023, 4.394, 7.994], [-14.024, 2.867, 8.0], [-6.01, 2.866, 8.022], [-10.005, 2.849, 8.01], [-2.001, 2.815, 8.04], [-12.016, 5.739, 9.943], [-4.02, 5.7, 9.962], [-8.023, 5.73, 9.967], [-0.016, 5.65, 10.016], [-14.035, 1.245, 9.954], [-6.014, 1.263, 9.994], [-10.024, 1.328, 10.038], [-2.005, 1.267, 10.066], [-7.966, 4.352, 11.866], [-4.062, 4.364, 11.888], [-12.06, 4.498, 11.942], [-15.941, 4.283, 11.967], [-13.888, 2.764, 11.916], [-10.061, 2.936, 12.012], [-6.006, 2.709, 12.049], [-2.027, 2.845, 12.058], [-12.814, 5.122, 14.11], [-7.628, 4.886, 14.123], [-4.588, 4.902, 14.118], [-15.569, 5.085, 14.155], [-7.648, 1.856, 14.303], [-13.207, 2.001, 14.337], [-4.674, 1.854, 14.33], [-10.082, 1.992, 14.39], [-1.994, 1.988, 14.455], [-6.174, 0.675, 15.802], [-11.525, 0.774, 15.794], [-14.151, 3.534, 15.818], [-3.491, 3.369, 15.821], [-8.798, 3.416, 15.831], [-0.844, 0.631, 15.904], [-11.484, 3.548, 16.046], [-6.144, 3.458, 16.073], [-3.448, 0.538, 16.144], [-0.795, 3.5, 16.086], [-14.24, 0.664, 16.13], [-8.879, 0.536, 16.14], [-4.841, 4.857, 17.748], [-12.824, 4.937, 17.746], [-10.185, 4.896, 17.731], [-7.48, 4.87, 17.751], [-12.812, 2.123, 17.798], [-2.154, 4.849, 17.764], [-4.835, 2.028, 17.802], [-7.49, 2.031, 17.798], [-15.504, 2.093, 17.795], [-10.174, 2.086, 17.786], [-2.17, 2.052, 17.821], [-15.501, 4.908, 17.792], [-14.165, 0.624, 19.731], [-11.503, 3.484, 19.767], [-3.493, 0.608, 19.756], [-0.827, 3.48, 19.774], [-8.828, 0.629, 19.742], [-6.166, 3.458, 19.764], [-14.165, 3.476, 19.72], [-11.501, 0.63, 19.69], [-3.499, 3.473, 19.724], [-0.83, 0.622, 19.717], [-8.832, 3.49, 19.7], [-6.159, 0.614, 19.702], [-12.833, 2.044, 21.609], [-10.159, 4.928, 21.61], [-2.164, 2.039, 21.624], [-15.499, 4.91, 21.612], [-7.496, 2.046, 21.605], [-4.829, 4.912, 21.616], [-15.499, 2.04, 21.609], [-12.836, 4.923, 21.606], [-4.829, 2.035, 21.616], [-2.163, 4.905, 21.618], [-10.162, 2.048, 21.615], [-7.498, 4.912, 21.616], [-14.163, 0.618, 23.474], [-11.499, 3.492, 23.448], [-3.494, 0.615, 23.482], [-0.825, 3.453, 23.466], [-8.828, 0.625, 23.491], [-6.172, 3.48, 23.458], [-14.168, 3.482, 23.51], [-11.498, 0.631, 23.51], [-3.501, 3.48, 23.524], [-0.824, 0.612, 23.528], [-8.826, 3.474, 23.5], [-6.168, 0.621, 23.531]]}}], "notes_on_the_results": {"notes": ["in cell 2 the two interfaces together are rich in the semiconductor's anions, as the search could choose among a face's endings and add atoms; a real contact with fewer to draw on could have another barrier", "the search could add or remove atoms at the chemical potentials given, as if from a reservoir, and the interface energy includes what that gained; had the two crystals been their only source, with pure elements left over or the alloy's proportions shifted, the same cells would give 0.93 J/m², or less if those elements reacted in turn"]}, "run_times": ["structure search with the learned potential PET-MAD, 4 runs (92 to 207 atoms): 371 to 1,165 s each on 16 vCPUs (AMD EPYC, Intel Xeon).", "r²SCAN relaxation in our DFT code (207 atoms): 364 s on 60 vCPUs (Intel Xeon).", "r²SCAN single point in our DFT code (207 atoms): 469 s on 60 vCPUs (AMD EPYC).", "r²SCAN relaxation in our DFT code, 2 runs (92 to 206 atoms): 53 to 587 s each on 16 vCPUs (AMD EPYC).", "r²SCAN single point in our DFT code (92 atoms): 48 s on 16 vCPUs (AMD EPYC).", "r²SCAN single point in our DFT code (206 atoms): 240 s on 60 vCPUs (Intel Xeon)."]}